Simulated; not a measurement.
{"fragment": "CHCHCHCC", "formula": "C5H3", "face": "NbSi₂(10-12)", "about": "Part of a network of reactions for the thermal atomic layer deposition of NbSi2 on itself. The slab was cut from the crystal at rev-vdW-DF2's lattice (a = 4.810, c = 6.607 Å), and is 7.6 Å thick, with its lowest 52% of atoms held and Si outermost. In rev-vdW-DF2 it had the lowest surface energy, by only 1 to 3%, of 24 endings of 6 low-index faces that aren't polar, each in its smallest cell, at chemical potentials midway between those of the film's equilibria with its two neighbouring solids. In rev-vdW-DF2's tests of this slab with Cl, CO and an adatom, a finer k-mesh than the energies' moved an energy of adsorption by up to 0.006 eV (0.5%), a wider cell (where the site was the same) by 0.01 eV (1.0%), and more held layers by 0.03 eV (2.5%), where the percentages are of those energies' mean size.", "method": "Plane-wave PAW DFT. rev-vdW-DF2 made the structures and vibrations, from starts that learned potentials proposed, and r²SCAN+rVV10, optB88-vdW and RPBE are single points on those structures. optB88-vdW is close kin to rev-vdW-DF2, so their agreement shows little, and RPBE has no dispersion, so it binds large fragments too weakly. A star marks what is adsorbed. Each fragment is alone in its cell on a clean face, where a film that grows is crowded and rough. Energies are electronic, with no zero-point energy unless they say so. The slab is Nb27Si60, with its lowest 45 atoms held, in a cell of 1.53 nm² by 22.5 Å, with a dipole correction. Its k-mesh is 2×2 shifted for structures and 3×3 shifted for energies, which are extrapolated from a Gaussian smearing of 0.2 eV. Each energy had a search for lower electronic states. rev-vdW-DF2's also tested for a magnet, and the other methods have spin only where it found one. Free molecules and solids were relaxed in rev-vdW-DF2 too, in cells and meshes of their own, and each method has one cutoff for them and the slab. Atoms count as bonded within 1.22 times the sum of their covalent radii plus 0.1 Å, and hollows of different stacking aren't told apart. Wavenumbers are with the slab held still, so by the reduced mass the stretch of a bond to one of its atoms is too low, by up to about half where that atom is much the lighter.", "search": "The learned potential PET-MAD relaxed 112 starts, which were made by docking it at random sites. It then tried 96 changes to the lowest. Another learned potential relaxed 144 more starts. DFT relaxed 4 of the proposed structures.", "known_errors": ["Against 9 binding energies of H, O and small molecules on Ru, Rh and Ir, derived from measurements, the mean absolute error was 0.33 eV (29% of the mean size) in rev-vdW-DF2, 0.49 (43%) in r²SCAN+rVV10, 0.33 (29%) in optB88-vdW and 0.29 (25%) in RPBE. In rev-vdW-DF2, all of them were too strong. RPBE's error is mostly that of NH₃ and two alkanes, which it binds too weakly or not at all. In rev-vdW-DF2, 7 differences between them of over 0.2 eV (0.61 on average) were 25% off, and 100% had the right sign. So rev-vdW-DF2 missed our pass mark (0.2 eV and 25%, with differences under 50% off and 85% right in sign). Trends between faces are barely tested. No measured case had a halogen, a precursor or a large ligand, or was on Mo or a compound.", "A random 75 early fragments were searched again, about three times as hard and from another seed. In rev-vdW-DF2 that found a state over 0.1 eV lower (3% of a mean formation energy) in 6 of them, by at most 0.8 eV. The larger ones among them had had about 50 to 65 starts on PET-MAD, where later ones have 112."], "first_starts_that_became_something_else_on_PET-MAD": {"CHCCHCC* + H*": 2, "cyclo[CH(CC)CHCH]*": 1}, "formation_energy_eV": {"reaction": "5 CH4(g) → CHCHCHCC* + 8.5 H2(g)", "rev-vdW-DF2": 5.01, "r²SCAN+rVV10": 5.74, "optB88-vdW": 5.04, "RPBE": 6.82, "range": "1.81 eV, 32% of their mean size (0.73 eV without RPBE)", "signs": "agree"}, "in_rev-vdW-DF2": {"bonded": "C to 1 Nb and 2 Si; C to 1 Nb and 1 Si (×2); C to 1 Nb (×2)", "bonds_to_the_slab_Å": {"C1–Si(s)": [1.85, 1.89], "C1–Nb(s)": [2.35], "C2–Si(s)": [1.91], "C2–Nb(s)": [2.31], "C3–Nb(s)": [2.65], "C5–Nb(s)": [2.45], "C7–Si(s)": [1.85], "C7–Nb(s)": [2.46]}, "own_bonds_Å": {"C1–C2": 1.43, "C2–C3": 1.41, "C3–H4": 1.1, "C3–C5": 1.47, "C5–H6": 1.1, "C5–C7": 1.41, "C7–H8": 1.1}, "bader_charge_e": -3.39, "bader_charges_e": {"C1": -1.57, "C2": -0.73, "C3": -0.14, "H4": 0.03, "C5": -0.17, "H6": 0.05, "C7": -0.9, "H8": 0.04}, "work_function_eV": {"clean": 4.98, "with_it": 4.71}, "d_band_centre_of_the_bonded_atoms_when_clean_eV": 0.6, "largest_move_of_a_slab_atom_Å": 0.4, "wavenumbers_cm-1": "231 260 279 397 441 449 507 574 582 614 709 734 815 892 998 1135 1150 1209 1271 1364 1412 2958 2980 2990", "poses_and_their_eV_above_it_on_the_structures_mesh": [["C to 1 Nb and 2 Si; C to 1 Nb and 1 Si (×2); C to 1 Nb (×2)", 0.0], ["C to 1 Nb and 2 Si; C to 1 Nb and 1 Si (×2)", 0.57], ["C to 2 Nb and 1 Si; C to 2 Nb; C to 1 Nb and 1 Si (×2); C to 1 Si", 0.74], ["C to 2 Nb and 1 Si; C to 1 Nb (×3); C to 1 Nb and 1 Si", 0.84]], "structure_Å": "C1 0.00 0.00 0.34; C2 1.29 -0.55 0.60; C3 2.37 0.30 0.93; H4 2.16 1.25 1.43; C5 3.70 -0.27 1.14; H6 3.75 -1.10 1.87; C7 4.90 0.43 0.91; H8 5.77 0.13 1.51; Nb(s) 1.39 0.36 -1.52; Si(s) -1.33 -0.87 -0.61; Si(s) -0.27 1.86 0.14; Si(s) 2.01 -2.07 -0.32; Nb(s) 4.42 -0.89 -1.11; Si(s) 5.29 1.73 -0.35"}, "run_times": ["a search for a fragment's poses with the learned potential PET-MAD (95 atoms): 782 s on 16 vCPUs (AMD EPYC).", "relaxations with a learned potential, and not DFT (95 atoms): 9 s on one shared H100.", "rev-vdW-DF2 relaxation of a slab, 5 runs (87 to 95 atoms): 33 to 498 s each on 16 vCPUs (AMD EPYC, Intel Xeon).", "rev-vdW-DF2 single point on a slab, with a search for lower electronic states, 3 runs (87 to 95 atoms): 16 to 794 s each on 16 vCPUs (AMD EPYC, Intel Xeon).", "r²SCAN+rVV10 single point on a slab, with a search for lower electronic states, 2 runs (87 to 95 atoms): 126 to 372 s each on 16 vCPUs (AMD EPYC, Intel Xeon).", "optB88-vdW single point on a slab, with a search for lower electronic states, 2 runs (87 to 95 atoms): 36 to 127 s each on 16 vCPUs (AMD EPYC, Intel Xeon).", "RPBE single point on a slab, with a search for lower electronic states, 2 runs (87 to 95 atoms): 31 to 56 s each on 16 vCPUs (AMD EPYC, Intel Xeon).", "rev-vdW-DF2 force constants of an adsorbate by finite differences in the DFT code, 2 runs (95 atoms): 317 to 366 s each on 16 vCPUs (AMD EPYC)."]}